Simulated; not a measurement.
{"subject": "A step of wet etching: the Si–O bond of SiF₂–O in the ring SiF₂O(SiH₂O)₃, attacked in water by HF with H₃O⁺, with 3 further water molecules", "context": "The cluster is a free molecule that stands for one site of SiO₂, with no lattice to hold it. The etchant is met in acidified HF. Clusters and etchants are crossed systematically, so this needn't be a workable etch, and one step's rate isn't a film's etch rate.", "cluster_smiles": "F[Si:1]1(F)O[SiH2]O[SiH2]O[SiH2][O:2]1", "etchant_smiles": "[FH:3].[OH3+]", "numbered_atoms": "1 is the centre, 2 leaves it, and 3 or an atom like it attacks. Protons on N, O, S and halogens are free to move, so the names are of the starting forms.", "total_charge": 1, "method": {"search": "A learned potential (OrbMol-v2), with a correction for the solvent that we fitted to DFT, searched at random for the complexes, intermediates and saddles, with protons passing directly or by way of the other molecules. It kept only paths on which the named etchant breaks the named bond, though a water may bind the centre too, and which leave the cluster's other bonds whole. So an attack by another of the molecules, on another bond or on a capping group may be faster. Most of that search ran on a quicker network that we taught to copy the potential, which then refined the lowest. All structures are closed shells, so no path by way of radicals, or of the solid's own electrons and holes, was searched.", "structures_and_vibrations": "B3LYP-D4 in PySCF, in a C-PCM continuum of water with SMD's radii (but at least 2 Å for metals), then converged the lowest candidates, followed each saddle downhill to both its ends by relaxations in short steps, and gave the vibrations, by differences of its forces. Its basis is def2-SVP on H to F, and def2-TZVP on heavier atoms without the main groups' f functions, with diffuse functions on N, chalcogens and halogens. Every structure, vibration and energy here is from DFT or beyond. ", "energies": "Final energies are single points by PySCF, in the def2-TZVPD basis with density fitting, in SMD's continuum of water at 25 °C, with SMD18's radii for Br and I and at least 2 Å for each metal. Elements past Kr have def2's scalar-relativistic core potentials, and there is no other relativity, no spin–orbit coupling and no counterpoise correction. The second continuum is C-PCM, with 1.2 times the van der Waals radii (1.32 Å for H, and at least 2.4 Å for metals) and no surface tensions. The values in a vacuum are on the same structures. There most ions with two or more negative charges don't bind their last electrons, which only the basis holds in. CCSD(T) is a composite estimate of its basis limit in a vacuum, with ωB97M-V's solvation energy added: Hartree–Fock in quadruple zeta, MP2's correlation extrapolated from triple and quadruple zeta (both by PySCF), and Psi4's DLPNO-CCSD(T) less its local MP2 in triple zeta, with its normal cut-offs, but for a tight one on pairs and looser ones on triples. The bases are jun-cc-pV(n+d)Z for H, B to F and Al to Cl, cc-pwCVnZ for the d block, and aug-cc-pwCVnZ less its highest diffuse shell for the heavier p block, with core potentials from Cu on. The d block's outer cores and the heavier p block's d shells are correlated, and other cores are frozen. On 14 small reactions of ours, the local approximation was 0.014 eV (0.6% of their mean size) from canonical CCSD(T) on average, and at most 0.04 eV (3%), and bound every complex a little too weakly.", "charges_and_bond_orders": "Charges, Wiberg's bond orders (both in intrinsic atomic orbitals) and frontier levels are ωB97M-V's in SMD. Atoms are numbered by their lines in that point's own structure, and angles are in degrees.", "free_energies": "A free energy adds to each method's energy the zero-point and thermal terms of a rigid rotor and harmonic oscillator, with Grimme's free-rotor entropy for soft modes, at 1 mol/L. Each state is the lowest arrangement that was found for it, with no symmetry number or entropy of conformers, so values are for one bond. Changes of conformer and of hydrogen bonds, the moves of protons away from an intermediate's centre or within the reactants' and products' complexes, and a metal's uptake of water are all taken to be fast.", "barriers_and_rates": "The barrier is the largest rise in free energy along the path, from the separate reactants, their complex, or any intermediate that is reached before that rise's top. B3LYP-D4, with estimated thermal terms, judges which minima off the path are so reached. But where such a minimum seemed deep enough to raise the barrier, and its way in lay within about 30 kJ/mol of that top, ωB97M-V at 25 °C settles it for all methods. Every method's barrier is along the path that is lowest by ωB97M-V, which needn't be its own lowest. Rates are Eyring's, with no tunnelling or recrossing. The continuum is that of pure water at 25 °C at every temperature, which is a rough stand-in for a hot or concentrated bath, and its own entropy is counted in the energy. Bringing molecules together costs a gas's entropy here, so a barrier from the separate reactants probably grows too fast with temperature, by roughly 15 kJ/mol in 100 K, and these rates give no reliable activation energy."}, "known_errors": "These calculations missed their check against measurements, in every method. On 31 measured rates of molecules in water, ωB97M-V's barriers are 13 kJ/mol (17%) off on average, which is over a hundredfold in rate. It orders 49 of 53 clearly different pairs of molecules' rates rightly, but its differences are about as far off as the measured ones are large. Against 19 etch rates of Si, Ge and their compounds, each taken as one site's barrier, it's 27 kJ/mol (30%) off, and orders only 16 of 21 clear pairs rightly, so it doesn't predict selectivities. Its 22 activation energies are 30 kJ/mol (51%) too low on average. No molecule tested an oxidation, fluoride's attack on Si, or any bond of Si or Ge but Si–O, and nothing tested HfO₂, ZrO₂, a low-k film or any III–V compound but AlN. For Si–O bonds, ωB97M-V's barriers are 13 kJ/mol (19%) too high on average for four methylsiloxanes with H₃O⁺ and OH⁻, but 30 (30%) too low against six etch rates of silica. In our own tests, three new searches in place of the one, with an earlier and less thorough way of following them up, moved 102 barriers by 4 kJ/mol (6%) on average, 13 of them by over 10, and by at most 26. Converging and vibrating the structures again in a triple-zeta basis on every atom moved 21 smaller cases' barriers by 1.2 kJ/mol (1.4%) on average, and by at most 4. The forces leave out the grid's response. Adding it, on a finer grid, moved 34 structures' free energies by 0.3 kJ/mol on average (0.4% of a typical barrier), and by at most 3.", "separate_reactants": {"about": "The zero of every level is the cluster alone at 1 mol/L, and the etchant together with its waters at 1 mol/L, each in the continuum. That leaves out the coming together of HF and H₃O⁺ from a dilute bath, whose free energy is +21 kJ/mol by ωB97M-V at 1 mol/L, from three waters round each.", "cluster": {"centre": "Si2", "centre's_charge": 2.09, "centre's_neighbours": [{"atoms": "Si2–O10", "group": "O(Si), which leaves", "length_ang": 1.593, "bond_order": 0.77, "charge": -1.02, "hydrogen_bonds_accepted": 0}, {"atoms": "Si2–F1", "group": "F", "length_ang": 1.594, "bond_order": 0.65, "charge": -0.57, "hydrogen_bonds_accepted": 0, "angle_from_the_leaving_atom": 110}, {"atoms": "Si2–F3", "group": "F", "length_ang": 1.594, "bond_order": 0.65, "charge": -0.57, "hydrogen_bonds_accepted": 0, "angle_from_the_leaving_atom": 109}, {"atoms": "Si2–O4", "group": "O(Si)", "length_ang": 1.593, "bond_order": 0.77, "charge": -1.02, "hydrogen_bonds_accepted": 0, "angle_from_the_leaving_atom": 115}], "highest_filled_eV": -10.868, "lowest_empty_eV": 0.735, "imaginary_modes_counted_as_real_per_cm": ["10i"]}, "etchant_with_its_waters": {"molecules": "HF + H₃O⁺ + 3 H₂O", "highest_filled_eV": -12.274, "imaginary_modes_counted_as_real_per_cm": ["30i"]}}, "mechanism": "associative: the centre takes a new group, and the bond breaks afterwards", "lowest_path_found": [{"point": "the reactants' complex", "molecules": "Si₄H₆O₄F₂ + HF + H₃O⁺ + 3 H₂O", "free_energy_at_25_C_kJ_per_mol": {"ωB97M-V": 36.8, "PBE0-D3(BJ)": 34.4, "r²SCAN-D4": 33.7, "LC-ωPBE-D3(BJ)": 34.8, "ωB97M-V in C-PCM": 43.6}, "energy_without_thermal_terms_by_ωB97M-V_kJ_per_mol": -26.9, "centre": "Si2", "centre's_charge": 2.08, "centre's_neighbours": [{"atoms": "Si2–O10", "group": "O(Si), which leaves", "length_ang": 1.594, "bond_order": 0.76, "charge": -1.01, "hydrogen_bonds_accepted": 0}, {"atoms": "Si2–F1", "group": "F", "length_ang": 1.595, "bond_order": 0.65, "charge": -0.57, "hydrogen_bonds_accepted": 0, "angle_from_the_leaving_atom": 109}, {"atoms": "Si2–F3", "group": "F", "length_ang": 1.592, "bond_order": 0.65, "charge": -0.57, "hydrogen_bonds_accepted": 0, "angle_from_the_leaving_atom": 110}, {"atoms": "Si2–O4", "group": "O(Si)", "length_ang": 1.594, "bond_order": 0.77, "charge": -1.01, "hydrogen_bonds_accepted": 0, "angle_from_the_leaving_atom": 115}]}, {"point": "saddle 1", "what": "Between the two ends of its descents, Si2–F11 forms and H22 moves from F11 to O12.", "unstable_mode_per_cm": "176i", "that_mode_mostly_changes": ["Si2–F11"], "free_energy_at_25_C_kJ_per_mol": {"ωB97M-V": 53.0, "PBE0-D3(BJ)": 60.1, "r²SCAN-D4": 52.3, "LC-ωPBE-D3(BJ)": 57.9, "ωB97M-V in C-PCM": 74.4}, "energy_without_thermal_terms_by_ωB97M-V_kJ_per_mol": -24.3, "centre": "Si2", "centre's_charge": 2.03, "centre's_neighbours": [{"atoms": "Si2–O10", "group": "O(Si), which leaves", "length_ang": 1.618, "bond_order": 0.73, "charge": -1.01, "hydrogen_bonds_accepted": 0}, {"atoms": "Si2–F1", "group": "F", "length_ang": 1.605, "bond_order": 0.64, "charge": -0.57, "hydrogen_bonds_accepted": 0, "angle_from_the_leaving_atom": 118}, {"atoms": "Si2–F3", "group": "F", "length_ang": 1.633, "bond_order": 0.58, "charge": -0.61, "hydrogen_bonds_accepted": 0, "angle_from_the_leaving_atom": 99}, {"atoms": "Si2–O4", "group": "O(Si)", "length_ang": 1.615, "bond_order": 0.74, "charge": -1.01, "hydrogen_bonds_accepted": 0, "angle_from_the_leaving_atom": 119}, {"atoms": "Si2–F11", "group": "F", "length_ang": 2.193, "bond_order": 0.2, "charge": -0.59, "hydrogen_bonds_accepted": 2, "angle_from_the_leaving_atom": 83}], "other_changing_bonds": [{"atoms": "F11–H22", "length_ang": 1.34, "bond_order": 0.25}, {"atoms": "O12–H22", "length_ang": 1.069, "bond_order": 0.57}]}, {"point": "intermediate 1", "what": "an adduct", "molecules": "Si₄H₆O₄F₃⁻ + 2 H₃O⁺ + 2 H₂O", "free_energy_at_25_C_kJ_per_mol": {"ωB97M-V": 36.0, "PBE0-D3(BJ)": 47.6, "r²SCAN-D4": 39.1, "LC-ωPBE-D3(BJ)": 43.6, "ωB97M-V in C-PCM": 64.8}, "energy_without_thermal_terms_by_ωB97M-V_kJ_per_mol": -57.6, "centre": "Si2", "centre's_charge": 2.0, "centre's_neighbours": [{"atoms": "Si2–O10", "group": "O(Si), which leaves", "length_ang": 1.682, "bond_order": 0.64, "charge": -0.99, "hydrogen_bonds_accepted": 1}, {"atoms": "Si2–F1", "group": "F", "length_ang": 1.677, "bond_order": 0.53, "charge": -0.63, "hydrogen_bonds_accepted": 0, "angle_from_the_leaving_atom": 91}, {"atoms": "Si2–F3", "group": "F", "length_ang": 1.631, "bond_order": 0.62, "charge": -0.59, "hydrogen_bonds_accepted": 0, "angle_from_the_leaving_atom": 122}, {"atoms": "Si2–O4", "group": "O(Si)", "length_ang": 1.683, "bond_order": 0.64, "charge": -0.99, "hydrogen_bonds_accepted": 1, "angle_from_the_leaving_atom": 116}, {"atoms": "Si2–F11", "group": "F", "length_ang": 1.717, "bond_order": 0.48, "charge": -0.61, "hydrogen_bonds_accepted": 0, "angle_from_the_leaving_atom": 90}]}, {"point": "saddle 2", "what": "Between the two ends of its descents, H23 moves from O14 to O4.", "unstable_mode_per_cm": "361i", "that_mode_mostly_changes": ["O14–H23", "O4–H23"], "free_energy_at_25_C_kJ_per_mol": {"ωB97M-V": 45.7, "PBE0-D3(BJ)": 50.1, "r²SCAN-D4": 43.2, "LC-ωPBE-D3(BJ)": 47.8, "ωB97M-V in C-PCM": 60.1}, "energy_without_thermal_terms_by_ωB97M-V_kJ_per_mol": -22.1, "note": "By ωB97M-V, with the thermal terms, it lies under a neighbouring minimum, and so is no barrier from that side.", "centre": "Si2", "centre's_charge": 2.02, "centre's_neighbours": [{"atoms": "Si2–O10", "group": "O(Si), which leaves", "length_ang": 1.627, "bond_order": 0.71, "charge": -1.02, "hydrogen_bonds_accepted": 0}, {"atoms": "Si2–F1", "group": "F", "length_ang": 1.687, "bond_order": 0.53, "charge": -0.6, "hydrogen_bonds_accepted": 1, "angle_from_the_leaving_atom": 93}, {"atoms": "Si2–F3", "group": "F", "length_ang": 1.623, "bond_order": 0.61, "charge": -0.57, "hydrogen_bonds_accepted": 0, "angle_from_the_leaving_atom": 120}, {"atoms": "Si2–O4", "group": "OH(Si)", "length_ang": 1.851, "bond_order": 0.44, "charge": -0.89, "hydrogen_bonds_accepted": 0, "angle_from_the_leaving_atom": 92}, {"atoms": "Si2–F11", "group": "F", "length_ang": 1.627, "bond_order": 0.6, "charge": -0.58, "hydrogen_bonds_accepted": 1, "angle_from_the_leaving_atom": 119}], "other_changing_bonds": [{"atoms": "O4–H23", "length_ang": 1.161, "bond_order": 0.46}, {"atoms": "O14–H23", "length_ang": 1.267, "bond_order": 0.36}]}, {"point": "intermediate 2", "what": "an adduct", "molecules": "Si₄H₇O₄F₃ + H₃O⁺ + 3 H₂O", "free_energy_at_25_C_kJ_per_mol": {"ωB97M-V": 47.0, "PBE0-D3(BJ)": 52.8, "r²SCAN-D4": 47.0, "LC-ωPBE-D3(BJ)": 50.2, "ωB97M-V in C-PCM": 59.1}, "energy_without_thermal_terms_by_ωB97M-V_kJ_per_mol": -23.8, "note": "It's the same molecule as intermediate 3, but for its conformer and any protons away from the centre, with a like group named as the one that leaves. So no saddle need be crossed between them.", "centre": "Si2", "centre's_charge": 2.03, "centre's_neighbours": [{"atoms": "Si2–O10", "group": "O(Si), which leaves", "length_ang": 1.621, "bond_order": 0.72, "charge": -1.02, "hydrogen_bonds_accepted": 0}, {"atoms": "Si2–F1", "group": "F", "length_ang": 1.679, "bond_order": 0.54, "charge": -0.59, "hydrogen_bonds_accepted": 1, "angle_from_the_leaving_atom": 94}, {"atoms": "Si2–F3", "group": "F", "length_ang": 1.619, "bond_order": 0.61, "charge": -0.57, "hydrogen_bonds_accepted": 0, "angle_from_the_leaving_atom": 120}, {"atoms": "Si2–O4", "group": "OH(Si)", "length_ang": 1.885, "bond_order": 0.41, "charge": -0.86, "hydrogen_bonds_accepted": 0, "angle_from_the_leaving_atom": 91}, {"atoms": "Si2–F11", "group": "F", "length_ang": 1.623, "bond_order": 0.61, "charge": -0.58, "hydrogen_bonds_accepted": 1, "angle_from_the_leaving_atom": 119}]}, {"point": "intermediate 3", "what": "an adduct", "molecules": "Si₄H₇O₄F₃ + H₃O⁺ + 3 H₂O", "free_energy_at_25_C_kJ_per_mol": {"ωB97M-V": 49.7, "PBE0-D3(BJ)": 58.7, "r²SCAN-D4": 52.0, "LC-ωPBE-D3(BJ)": 54.7, "ωB97M-V in C-PCM": 60.3}, "energy_without_thermal_terms_by_ωB97M-V_kJ_per_mol": -32.4, "note": "It's the same molecule as intermediate 2, but for its conformer and any protons away from the centre, with a like group named as the one that leaves. So no saddle need be crossed between them.", "centre": "Si2", "centre's_charge": 2.03, "centre's_neighbours": [{"atoms": "Si2–O10", "group": "OH(Si), which leaves", "length_ang": 1.765, "bond_order": 0.52, "charge": -0.83, "hydrogen_bonds_accepted": 0}, {"atoms": "Si2–F1", "group": "F", "length_ang": 1.621, "bond_order": 0.63, "charge": -0.58, "hydrogen_bonds_accepted": 0, "angle_from_the_leaving_atom": 123}, {"atoms": "Si2–F3", "group": "F", "length_ang": 1.657, "bond_order": 0.55, "charge": -0.62, "hydrogen_bonds_accepted": 0, "angle_from_the_leaving_atom": 87}, {"atoms": "Si2–O4", "group": "O(Si)", "length_ang": 1.652, "bond_order": 0.69, "charge": -1.0, "hydrogen_bonds_accepted": 1, "angle_from_the_leaving_atom": 117}, {"atoms": "Si2–F11", "group": "F", "length_ang": 1.695, "bond_order": 0.5, "charge": -0.6, "hydrogen_bonds_accepted": 0, "angle_from_the_leaving_atom": 85}]}, {"point": "saddle 3", "what": "Between the two ends of its descents, Si2–O10 breaks.", "unstable_mode_per_cm": "159i", "that_mode_mostly_changes": ["Si2–O10"], "free_energy_at_25_C_kJ_per_mol": {"ωB97M-V": 41.4, "PBE0-D3(BJ)": 52.7, "r²SCAN-D4": 48.7, "LC-ωPBE-D3(BJ)": 49.6, "ωB97M-V in C-PCM": 46.6}, "energy_without_thermal_terms_by_ωB97M-V_kJ_per_mol": -25.9, "note": "By ωB97M-V, with the thermal terms, it lies under a neighbouring minimum, and so is no barrier from that side.", "centre": "Si2", "centre's_charge": 2.06, "centre's_neighbours": [{"atoms": "Si2–O10", "group": "OH(Si), which leaves", "length_ang": 2.195, "bond_order": 0.24, "charge": -0.86, "hydrogen_bonds_accepted": 0}, {"atoms": "Si2–F1", "group": "F", "length_ang": 1.603, "bond_order": 0.63, "charge": -0.56, "hydrogen_bonds_accepted": 0, "angle_from_the_leaving_atom": 80}, {"atoms": "Si2–F3", "group": "F", "length_ang": 1.605, "bond_order": 0.63, "charge": -0.56, "hydrogen_bonds_accepted": 1, "angle_from_the_leaving_atom": 80}, {"atoms": "Si2–O4", "group": "O(Si)", "length_ang": 1.601, "bond_order": 0.76, "charge": -1.01, "hydrogen_bonds_accepted": 0, "angle_from_the_leaving_atom": 86}, {"atoms": "Si2–F11", "group": "F", "length_ang": 1.626, "bond_order": 0.6, "charge": -0.6, "hydrogen_bonds_accepted": 0, "angle_from_the_leaving_atom": 174}]}, {"point": "the products' complex", "molecules": "Si₄H₉O₅F₃ + H₃O⁺ + 2 H₂O", "free_energy_at_25_C_kJ_per_mol": {"ωB97M-V": 40.0, "PBE0-D3(BJ)": 48.0, "r²SCAN-D4": 43.9, "LC-ωPBE-D3(BJ)": 46.0, "ωB97M-V in C-PCM": 55.6}, "energy_without_thermal_terms_by_ωB97M-V_kJ_per_mol": -44.6, "centre": "Si2", "centre's_charge": 2.04, "centre's_neighbours": [{"atoms": "Si2–O10", "group": "OH(Si), which leaves", "length_ang": 3.662, "bond_order": 0, "charge": -0.87, "hydrogen_bonds_accepted": 1}, {"atoms": "Si2–F1", "group": "F", "length_ang": 1.624, "bond_order": 0.6, "charge": -0.58, "hydrogen_bonds_accepted": 0}, {"atoms": "Si2–F3", "group": "F", "length_ang": 1.663, "bond_order": 0.56, "charge": -0.61, "hydrogen_bonds_accepted": 0}, {"atoms": "Si2–O4", "group": "O(Si)", "length_ang": 1.662, "bond_order": 0.66, "charge": -1.0, "hydrogen_bonds_accepted": 1}, {"atoms": "Si2–F11", "group": "F", "length_ang": 1.62, "bond_order": 0.62, "charge": -0.58, "hydrogen_bonds_accepted": 0}, {"atoms": "Si2–O15", "group": "OH₂", "length_ang": 1.844, "bond_order": 0.44, "charge": -0.7, "hydrogen_bonds_accepted": 0}]}], "barrier": {"at_25_C_kJ_per_mol": {"ωB97M-V": 53.0, "PBE0-D3(BJ)": 60.1, "r²SCAN-D4": 52.3, "LC-ωPBE-D3(BJ)": 57.9, "ωB97M-V in C-PCM": 74.4}, "range_over_the_methods_kJ_per_mol": 22.1, "that_range_as_percent_of_ωB97M-V's_barrier": 42, "by_ωB97M-V_it_runs": "from the separate reactants to saddle 1", "its_parts_by_ωB97M-V_kJ_per_mol": {"energy_in_a_vacuum": 32.4, "the_continuum": -56.6, "zero_point_energy": 16.0, "thermal_enthalpy": -2.0, "minus_T_times_entropy": 63.2}, "the_same_rise_by_the_structures'_B3LYP-D4_kJ_per_mol": 58.0}, "rates": [{"celsius": 25, "barrier_by_ωB97M-V_kJ_per_mol": 53.0, "log10_of_the_rate_per_second_with_1_mol_per_L_of_etchant_with_its_parts_together": {"ωB97M-V": 3.5, "PBE0-D3(BJ)": 2.3, "r²SCAN-D4": 3.6, "LC-ωPBE-D3(BJ)": 2.6, "ωB97M-V in C-PCM": -0.2}}, {"celsius": 80, "barrier_by_ωB97M-V_kJ_per_mol": 64.6, "log10_of_the_rate_per_second_with_1_mol_per_L_of_etchant_with_its_parts_together": {"ωB97M-V": 3.3, "PBE0-D3(BJ)": 2.3, "r²SCAN-D4": 3.4, "LC-ωPBE-D3(BJ)": 2.6, "ωB97M-V in C-PCM": 0.2}}], "net_reaction": {"about": "That bond's reaction with the neutral reagent, between separate molecules in the continuum with no explicit water, each at 1 mol/L but for water, which is pure. Against eight measured equilibria, ωB97M-V's net reactions are 28 kJ/mol (109%) too favourable for the four in which HF replaces a borate's OH, and 6 (47%) off on average for the rest. Against the NBS tables (Wagman et al., J. Phys. Chem. Ref. Data 11, Suppl. 2, 1982), ωB97M-V in SMD hydrates a lone HF 14 kJ/mol (43%) too weakly, and a water 4 kJ/mol (16%) too strongly, which by itself makes the side with HF too high.", "smiles": "F + F[Si]1(F)O[SiH2]O[SiH2]O[SiH2]O1 >> O[SiH2]O[SiH2]O[SiH2]O[Si](F)(F)F", "free_energy_at_25_C_kJ_per_mol": {"ωB97M-V": 8.8, "PBE0-D3(BJ)": 12.9, "r²SCAN-D4": 4.7, "LC-ωPBE-D3(BJ)": 14.2, "CCSD(T)": 12.8, "ωB97M-V in C-PCM": 12.9}, "energy_without_thermal_terms_by_ωB97M-V_kJ_per_mol": -31.6}, "other_saddles_or_held_points": {"about": "These are the structures' own B3LYP-D4 energies, with no thermal terms, above the reactants' complex. None is on the paths above.", "list": [{"between": ["intermediate 3", "intermediate 1"], "is_a_saddle": true, "energy_kJ_per_mol": 18.3, "changing_bonds_ang": ["O–H 1.24", "O–H 1.19"]}, {"between": ["the products' complex", "intermediate 1"], "is_a_saddle": true, "energy_kJ_per_mol": 33.2, "changing_bonds_ang": ["Si–O 2.27", "O–H 1.02", "O–H 1.56"]}, {"between": ["intermediate 3", "an adduct"], "is_a_saddle": true, "energy_kJ_per_mol": 33.4, "changing_bonds_ang": ["Si–O 3.01"]}, {"between": ["the products' complex", "an adduct"], "is_a_saddle": true, "energy_kJ_per_mol": 37.3, "changing_bonds_ang": ["Si–O 3.30"]}]}, "starts_in_the_search": 9872, "series": ["SiF₂ in a ring of O and SiH₂, in which what changes is the ring's size", "SiF₂–O in the ring SiF₂O(SiH₂O)₃ with each etchant"], "structures_ang": {"the separate cluster": ["F 0.216 1.779 -2.897", "Si 0.269 1.749 -1.304", "F 0.567 3.257 -0.882", "O -1.157 1.310 -0.744", "Si -2.205 0.443 0.187", "O -1.357 -0.577 1.136", "Si -0.278 -1.796 1.329", "O 1.046 -1.501 0.409", "Si 2.200 -0.486 -0.142", "O 1.479 0.828 -0.828", "H -3.086 -0.313 -0.723", "H -2.938 1.386 1.047", "H 0.104 -1.834 2.753", "H -0.870 -3.065 0.868", "H 3.033 -0.002 0.974", "H 2.976 -1.178 -1.184"], "the reactants' complex": ["F -3.509 -2.065 -2.005", "Si -2.055 -1.487 -1.697", "F -1.065 -2.562 -2.328", "O -1.902 -0.085 -2.439", "Si -1.318 1.451 -2.580", "O -1.090 2.079 -1.092", "Si -1.326 2.204 0.517", "O -1.024 0.741 1.232", "Si -1.680 -0.764 1.377", "O -1.847 -1.426 -0.118", "F 1.531 -2.625 0.141", "O 1.097 -0.655 -1.382", "O 1.684 0.762 2.144", "O 2.323 -1.825 2.214", "O 2.355 1.216 -0.429", "H -2.336 2.236 -3.299", "H -0.028 1.407 -3.288", "H -0.351 3.160 1.065", "H -2.728 2.581 0.785", "H -3.020 -0.663 1.983", "H -0.744 -1.588 2.154", "H 1.885 -2.269 1.111", "H 1.275 -1.460 -0.792", "H 1.431 -0.865 -2.272", "H 1.662 0.206 -0.982", "H 1.924 1.343 2.884", "H 0.711 0.816 2.056", "H 2.096 -0.852 2.270", "H 1.857 -2.256 2.949", "H 2.013 2.074 -0.730", "H 2.179 1.171 0.548"], "saddle 1": ["F -2.719 1.647 -1.402", "Si -2.509 1.196 0.124", "F -4.072 1.363 0.567", "O -1.832 2.254 1.138", "Si -0.460 2.596 1.972", "O 0.197 1.221 2.561", "Si 0.408 -0.373 2.812", "O 0.048 -1.222 1.430", "Si -1.310 -1.656 0.582", "O -2.326 -0.384 0.420", "F -0.466 1.023 -0.654", "O -0.213 0.066 -2.850", "O 2.188 1.137 -0.503", "O 2.269 -1.323 -0.252", "O 1.340 -2.021 -2.614", "H 0.518 3.260 1.093", "H -0.850 3.456 3.105", "H 1.828 -0.628 3.102", "H -0.496 -0.825 3.888", "H -0.854 -2.136 -0.731", "H -2.037 -2.686 1.344", "H -0.348 0.485 -1.876", "H -1.084 -0.196 -3.201", "H 0.362 -0.768 -2.787", "H 2.539 1.614 0.266", "H 1.207 1.260 -0.485", "H 2.312 -0.254 -0.351", "H 1.957 -1.672 -1.147", "H 1.529 -1.479 0.386", "H 0.863 -2.869 -2.625", "H 2.013 -2.086 -3.314"], "intermediate 1": ["F 1.102 1.620 -1.374", "Si 1.494 -0.004 -1.221", "F 2.718 0.204 -2.280", "O 1.722 0.179 0.436", "Si 2.144 -0.962 1.572", "O 1.004 -2.135 1.647", "Si 0.227 -3.327 0.831", "O -0.716 -2.694 -0.353", "Si -0.731 -1.964 -1.819", "O -0.053 -0.447 -1.714", "F 1.943 -1.657 -1.113", "O -1.876 1.379 -1.107", "O -2.006 0.519 1.362", "O 0.140 2.021 1.485", "O -0.677 3.607 -0.435", "H 3.467 -1.534 1.262", "H 2.135 -0.250 2.862", "H 1.211 -4.259 0.245", "H -0.668 -3.998 1.790", "H -0.020 -2.780 -2.819", "H -2.139 -1.736 -2.188", "H 0.828 1.412 1.064", "H -1.454 2.289 -0.966", "H -2.075 1.032 -0.177", "H -1.160 0.760 -1.461", "H -2.777 0.686 1.929", "H -1.819 -0.433 1.432", "H -0.693 1.452 1.582", "H -0.099 2.730 0.802", "H -1.201 4.400 -0.232", "H 0.028 3.891 -1.042"], "saddle 2": ["F 1.832 -0.351 -2.126", "Si 1.426 -0.349 -0.488", "F 2.893 0.232 -0.107", "O 1.104 -0.473 1.330", "Si 1.972 0.155 2.622", "O 1.980 1.782 2.510", "Si 1.211 3.164 2.072", "O 0.189 2.860 0.832", "Si -0.741 1.876 -0.086", "O 0.175 0.668 -0.704", "F 1.154 -1.952 -0.555", "O -0.386 -0.160 -3.739", "O -1.619 -2.606 -0.565", "O -1.021 -1.526 1.847", "O -2.344 -0.995 -2.457", "H 1.226 -0.278 3.818", "H 3.355 -0.338 2.599", "H 0.436 3.669 3.223", "H 2.229 4.130 1.620", "H -1.276 2.661 -1.212", "H -1.815 1.294 0.746", "H -0.712 -2.893 -0.774", "H 0.088 -0.973 1.585", "H -0.246 -0.688 -4.542", "H 0.450 -0.220 -3.228", "H -2.161 -3.413 -0.572", "H -1.669 -0.844 2.095", "H -1.364 -1.946 1.013", "H -2.060 -1.614 -1.694", "H -1.487 -0.640 -2.988", "H -2.816 -0.235 -2.073"], "intermediate 2": ["F 1.827 -0.392 -2.126", "Si 1.436 -0.383 -0.494", "F 2.898 0.198 -0.107", "O 1.139 -0.493 1.364", "Si 2.013 0.169 2.646", "O 1.992 1.791 2.498", "Si 1.182 3.155 2.074", "O 0.175 2.831 0.827", "Si -0.739 1.854 -0.112", "O 0.176 0.620 -0.679", "F 1.165 -1.982 -0.523", "O -0.395 -0.127 -3.747", "O -1.634 -2.592 -0.586", "O -1.050 -1.523 1.883", "O -2.351 -0.981 -2.466", "H 1.283 -0.262 3.851", "H 3.400 -0.309 2.598", "H 0.387 3.621 3.228", "H 2.173 4.154 1.637", "H -1.217 2.634 -1.266", "H -1.853 1.299 0.683", "H -0.724 -2.887 -0.772", "H 0.184 -0.940 1.609", "H -0.265 -0.634 -4.564", "H 0.441 -0.213 -3.241", "H -2.179 -3.397 -0.600", "H -1.692 -0.834 2.120", "H -1.386 -1.926 1.044", "H -2.063 -1.606 -1.707", "H -1.500 -0.620 -2.996", "H -2.825 -0.224 -2.076"], "intermediate 3": ["F 1.135 -2.350 -2.581", "Si 0.645 -1.296 -1.451", "F 2.212 -0.896 -1.090", "O 0.237 0.247 -1.878", "Si -1.221 1.010 -2.048", "O -2.092 0.793 -0.659", "Si -3.083 -0.332 0.038", "O -2.160 -1.349 0.940", "Si -0.943 -2.415 1.018", "O 0.452 -1.743 0.245", "F -0.944 -1.860 -1.624", "O -0.749 1.957 1.627", "O 2.269 2.084 -1.128", "O 1.766 1.673 1.328", "O 2.254 -0.948 1.795", "H -0.931 2.446 -2.173", "H -1.970 0.464 -3.193", "H -3.981 0.378 0.962", "H -3.800 -1.081 -1.009", "H -0.491 -2.546 2.409", "H -1.251 -3.688 0.360", "H 0.747 1.789 1.446", "H -1.233 1.699 0.817", "H -0.998 2.879 1.796", "H 1.242 -1.454 0.891", "H 1.648 1.459 -1.559", "H 1.988 2.968 -1.411", "H 1.992 0.722 1.525", "H 1.993 1.861 0.333", "H 2.118 -1.218 2.720", "H 3.147 -1.252 1.554"], "saddle 3": ["F -1.053 2.694 -0.896", "Si 0.073 1.888 -0.088", "F -0.074 1.854 1.509", "O 0.834 0.688 -0.827", "Si 0.735 -0.573 -1.888", "O -0.416 -0.225 -2.997", "Si -1.931 0.103 -3.514", "O -2.922 0.355 -2.232", "Si -3.111 0.515 -0.619", "O -1.607 0.488 0.104", "F 1.216 3.042 -0.133", "O 2.104 1.115 3.232", "O 1.700 -1.194 2.209", "O 3.064 -1.307 0.047", "O -0.854 -1.536 1.615", "H 2.016 -0.673 -2.600", "H 0.359 -1.797 -1.162", "H -1.894 1.332 -4.331", "H -2.442 -1.052 -4.278", "H -3.867 -0.633 -0.082", "H -3.758 1.807 -0.340", "H 1.379 1.685 2.920", "H 3.668 -2.067 0.027", "H -1.370 -0.292 0.689", "H 2.048 1.134 4.201", "H 2.248 -1.236 1.340", "H 1.844 -0.271 2.640", "H 0.725 -1.307 1.985", "H 3.633 -0.528 -0.066", "H -1.399 -1.641 2.413", "H -0.952 -2.370 1.124"], "the products' complex": ["F -0.079 1.952 -1.811", "Si -0.878 2.018 -0.399", "F -2.297 2.399 -1.179", "O -1.421 0.561 0.189", "Si -2.571 -0.476 -0.436", "O -2.241 -0.739 -2.011", "Si -1.151 -1.091 -3.185", "O 0.318 -1.340 -2.514", "Si 1.829 -0.936 -2.041", "O 1.837 -0.438 -0.463", "F -1.003 3.320 0.556", "O 1.318 -2.156 1.576", "O 0.984 1.753 3.045", "O -0.348 -0.399 2.457", "O 0.779 1.780 0.374", "H -3.917 0.106 -0.325", "H -2.425 -1.716 0.348", "H -1.091 0.045 -4.124", "H -1.578 -2.338 -3.847", "H 2.673 -2.140 -2.175", "H 2.324 0.208 -2.827", "H 1.696 -1.111 0.252", "H -0.769 -0.057 1.614", "H 0.901 -3.000 1.333", "H 2.061 -2.387 2.160", "H 0.527 2.429 3.573", "H 0.313 -1.127 2.174", "H 0.184 0.381 2.825", "H 1.880 1.681 3.416", "H 0.884 1.880 1.361", "H 1.261 0.939 0.085"]}, "run_times": ["search by a learned potential (OrbMol-v2) plus a model of solvation (31 atoms): 892 s on 32 vCPUs (Intel Xeon).", "convergence of saddles, with the descents to their ends, by B3LYP-D4 in C-PCM water, in PySCF, 7 runs (31 atoms): 619 to 1,231 s each on 16 vCPUs (AMD EPYC, Intel Xeon).", "relaxation of the lowest candidates by B3LYP-D4 in C-PCM water, in PySCF, 6 runs (31 atoms): 117 to 792 s each on 16 vCPUs (AMD EPYC, Intel Xeon).", "vibrations by B3LYP-D4 in C-PCM water, in PySCF, 8 runs (31 atoms): 784 to 1,320 s each on 32 vCPUs (AMD EPYC, Intel Xeon).", "def2-TZVPD single points in PySCF, in four functionals in SMD water, and in ωB97M-V also in C-PCM and a vacuum, 12 runs (31 atoms): 770 to 1,690 s each on 8 vCPUs (AMD EPYC, Intel Xeon).", "search by a learned potential (OrbMol-v2) plus a model of solvation, 3 runs (15 to 18 atoms): 50 to 392 s each on 16 vCPUs (AMD EPYC, Intel Xeon).", "relaxation of the lowest candidates by B3LYP-D4 in C-PCM water, in PySCF, 2 runs (16 to 18 atoms): 247 to 248 s each on 8 vCPUs (AMD EPYC).", "vibrations by B3LYP-D4 in C-PCM water, in PySCF, 2 runs (16 to 18 atoms): 256 to 374 s each on 16 vCPUs (AMD EPYC).", "relaxation of the lowest candidates by B3LYP-D4 in C-PCM water, in PySCF, 2 runs (2 to 15 atoms): 12 to 165 s each on 4 vCPUs (AMD EPYC, Intel Xeon).", "vibrations by B3LYP-D4 in C-PCM water, in PySCF, 2 runs (2 to 15 atoms): 7 to 311 s each on 4 vCPUs (AMD EPYC).", "search by a learned potential (OrbMol-v2) plus a model of solvation (2 atoms): 11 s on 4 vCPUs (AMD EPYC).", "def2-TZVPD single points in PySCF, in four functionals in SMD water, and in ωB97M-V also in C-PCM and a vacuum, 4 runs (2 to 18 atoms): 11 to 509 s each on 4 vCPUs (AMD EPYC, Intel Xeon)."]}